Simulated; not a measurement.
{"formula": "CaPd5In2", "space_group": "I4/mmm", "property": "plasma frequency and Fermi velocity", "method": {"name": "r²SCAN", "program": "The DFT code and BoltzTraP2 26.3.1", "known_error": "In our tests on 28 metals, its plasma frequencies missed the measured ones by 13% in the median and were mostly too high, most of all in the magnets Fe and FeSn, at 1.7 and 2.6 times the measured."}, "notes": ["BoltzTraP2 interpolated the bands from 330 irreducible k-points. The sums over the Fermi surface are at 300 K, without spin–orbit coupling. The plasma frequency is Drude's, unscreened. All electrons are taken to have one mean free path λ, which isn't calculated. Correlations that make electrons heavier are left out."], "structure": {"cell": {"a": 4.37, "c": 14.613}, "sites": [["Ca", "2a", 0, 0, 0], ["Pd", "2b", 0, 0, 0.5], ["Pd", "8g", 0, 0.5, 0.1342], ["In", "4e", 0, 0, 0.2535]], "relaxed_in": "r²SCAN", "starting_structure": "a calculated one from the Alexandria database"}, "values": {"plasma_frequency_eV": 4.87, "rms_fermi_velocity_1e5_m_per_s": 6.66, "resistivity_times_mean_free_path_1e-16_ohm_m2": 14.3, "lowest_plasma_frequency_eV": 4.78, "highest_plasma_frequency_eV": 5.04, "resistivity_times_mean_free_path_along_best_axis_1e-16_ohm_m2": 14.2, "resistivity_times_mean_free_path_along_worst_axis_1e-16_ohm_m2": 14.4}, "ground_state": {"method": "r²SCAN", "program": "dft", "energy_above_hull_meV_per_atom": 62, "magnetic_order": "none"}, "notes_on_the_results": {"notes": ["The plasma frequency is 4.78 eV in the ab plane and 5.04 along c, with a root mean square of 4.87. On their own k-mesh, these sums have 0.36 states per eV and atom at the Fermi level.", "The resistivity times λ is 14.4 × 10⁻¹⁶ Ω m² in the ab plane and 14.2 along c, with a harmonic mean of 14.3."]}, "run_times": {"this_property": ["r²SCAN single point with band energies, 2 runs (8 atoms, 400 k-points): 17 s (bands at 60 k-points) and 28 s (bands at 161 k-points) on 4 vCPUs (Intel Xeon).", "r²SCAN single point with band energies, 3 runs (8 atoms, 400 k-points): from 12 s (bands at 330 k-points) to 14 s (bands at 320 k-points) on 16 vCPUs (AMD EPYC), summing to 38 s.", "BoltzTraP2, band interpolation and Boltzmann transport, 3 runs (8 atoms, 4 bands): from 8 s (60 irreducible k-points) to 10 s (330 irreducible k-points) on 4 vCPUs (AMD EPYC), summing to 27 s.", "Together these used 15 vCPU-minutes."]}}